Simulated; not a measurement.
{"formula": "NaPuTeSe", "space_group": "R3m", "property": "Bader charges", "method": {"name": "r²SCAN+rVV10, with Bader's analysis of the density", "program": "our DFT code", "known_error": "In our tests on over 100 crystals, our DFT code's and VASP's mean charges of an element differed by 0.01 e in the median, and by about 0.3 e at most, in perchlorates, where our DFT code's match a calculation with all the electrons."}, "notes": ["A Bader charge is not an oxidation state: in a salt it's usually smaller, and in an alloy it also counts how the atoms share the space.", "Our own script averages the atoms' charges, and gives any maximum of the density on a bond between two like atoms of a non-metal or metalloid to those atoms.", "The values leave out spin–orbit coupling.", "The remaining notes are on the crystal's structure and ground state.", "A partly filled 5f shell has several states in r²SCAN, and a calculation can end in one that is up to 0.1 eV per atom above the lowest, with another gap and another ranking of the magnetic orders.", "r²SCAN puts the filled 5f levels of plutonium too high and the empty ones too low, so the real gap may be much wider than r²SCAN's.", "The ground state's two gaps alone don't show whether spin–orbit coupling has inverted the bands.", "With spin–orbit coupling a gap in r²SCAN+rVV10 is usually too narrow, unless the bands are inverted, so it needn't be nearer the real one than the gap without.", "r²SCAN+rVV10 can choose the wrong magnetic order, or give one to a crystal that really has none."], "caution": "The crystal's structure or ground state is in some doubt; see the notes after the results.", "structure": {"cell": {"a": 4.365, "c": 21.287}, "sites": [["Na", "3a", 0, 0, 0], ["Pu", "3a", 0, 0, 0.4884], ["Te", "3a", 0, 0, 0.2419], ["Se", "3a", 0, 0, 0.7503]], "relaxed_in": "r²SCAN+rVV10", "starting_structure": "a calculated one from the Alexandria database"}, "values": {"mean_charges_e": {"Na": 0.86, "Pu": 1.66, "Te": -1.21, "Se": -1.31}, "mean_basin_volumes_Å3": {"Na": 9.9, "Pu": 22.4, "Te": 46.1, "Se": 38.6}}, "ground_state": {"method": "r²SCAN+rVV10", "program": "our DFT code", "energy_above_hull_meV_per_atom": 7, "magnetic_order": "ferromagnetic", "kind_of_order_is_decided_in_this_method": false}, "notes_on_the_results": {"notes": ["The remaining notes are on the crystal's structure and ground state.", "The ground state's moments on plutonium are the spins alone, without the orbital moments that spin–orbit coupling brings. The real moments on plutonium, and their order, may be quite different, or they may vanish.", "The gap depends on the magnetic order: on the k-points of the final runs in r²SCAN+rVV10, an order with opposed spins at +14.0 meV per Pu has a gap about 0.3 eV wider than the given order's.", "A distortion to a lower symmetry strains the crystal by up to 0.2% and shifts atoms by up to 0.01 Å, which is averaged out in the structure that is given."]}, "run_times": {"this_property": ["Our DFT code, r²SCAN+rVV10 single point with Bader charges (16 atoms, 128 k-points, spin-polarised): 7.5 min on 16 vCPUs (AMD EPYC)."]}}